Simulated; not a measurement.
{"material": "amorphous Ga₁O₀.₉₁N₀.₃₉ on 4H-SiC", "family": "amorphous insulators on GaN and silicon carbide", "design": {"channel": "4H-SiC", "host": "Ga", "guest": null, "share": 0.4, "nitrogen": 0.3}, "what": "one cell of amorphous Ga₁O₀.₉₁N₀.₃₉", "formula": "Ga56N22O51", "method": "Quenched from the melt with the learned potential PET-MAD, which also gave the vibrations, and relaxed with its cell in r²SCAN (our DFT code). The gap with vibrations is from one snapshot, so its difference from the gap at rest is noisy. A gap is at Γ. It passes over one filled level for every 20 anions, and up to as many empty ones that are spread over fewer than ten atoms. The optical permittivity is from r²SCAN in VASP.", "check_against_measurements": {"summary": "Barriers for holes were compared with 18 photoemission values from three groups, mostly of simple oxides on GaN. A change of insulator within one group's values was 0.63 eV off, against 1.03 eV for predicting no change, but among the metal oxides alone it was hardly better than predicting no change. Barriers for electrons failed the same check (1.6 eV off, no better than no change), and oxynitrides, the interface's own dipole and the other properties are unchecked.", "properties": {"barrier for holes": {"bar": "missed, with an error in a change of 0.63 eV, where 0.5 was allowed and predicting no change gives 1.03", "least_change_taken_as_resolved": "0.65 eV"}}, "failed": {"barrier for electrons": "an error in a change of 1.63 eV, against a bar of 0.50 and 1.60 for predicting no change"}}, "known_limit": "Against 12 measured cases on GaN and SiC, ten of this method's conduction edges were within about 0.8 eV, as often high as low. MgO's was about 3 eV too low, and that of an oxide of Al and Ti 1.5 eV too high. So a change in the barrier for electrons between insulators was no better than predicting none.", "caveats": ["By our own rule, a cell is partly crystallised if its cations' strongest Bragg peak is over half a perfect crystal's. Glassy ones have 0.15 to 0.4 of it, and some lie between.", "The hybrid's gaps of these glasses can miss those of real films by about 2 eV either way. Silica's is 9.9 eV against a measured 8.9 (Afanas'ev and Stesmans, 2000), and MgO's barriers on GaN are 2.3 eV for holes and 0.1 for electrons, against a measured 1.2 and 2.8 (Supardan and colleagues, 2019)."], "quench_ps": 14.1, "partly_crystallised": false, "density_g_cm3": 5.173, "optical_permittivity_zz": 4.195, "gap_ev": {"r2scan": 1.732, "hse06": 2.681, "dielectric_dependent_pbe0": 3.307, "dielectric_dependent_pbe0_with_vibrations": 3.317}, "cations": {"Ga": {"anions_around": 4.214, "median_bond_angstrom": 1.909}}, "largest_force_left_ev_angstrom": 0.013, "structure_from_learned_potential": {"lattice_angstrom": [[11.764, 0.0, 0.0], [0.0, 11.764, 0.0], [0.0, 0.0, 11.764]], "sites_fractional": [["N", 0.4946, 0.7487, 0.9678], ["Ga", 0.5666, 0.6564, 0.3971], ["Ga", 0.7482, 0.2683, 0.8363], ["O", 0.2614, 0.8152, 0.3297], ["O", 0.5461, 0.6343, 0.5776], ["Ga", 0.0522, 0.1945, 0.2455], ["Ga", 0.2245, 0.4149, 0.6959], ["Ga", 0.5436, 0.9057, 0.952], ["N", 0.2536, 0.8512, 0.0351], ["O", 0.4816, 0.3702, 0.2635], ["O", 0.8966, 0.0596, 0.0069], ["Ga", 0.9856, 0.4141, 0.8492], ["O", 0.3991, 0.7529, 0.7397], ["O", 0.2981, 0.4026, 0.4383], ["O", 0.4858, 0.5319, 0.7791], ["N", 0.6765, 0.6877, 0.7951], ["N", 0.0678, 0.1433, 0.8014], ["Ga", 0.0894, 0.833, 0.0197], ["Ga", 0.2577, 0.6894, 0.6995], ["N", 0.9225, 0.4903, 0.4756], ["Ga", 0.9102, 0.5656, 0.6238], ["N", 0.572, 0.037, 0.3217], ["N", 0.7431, 0.5421, 0.6148], ["O", 0.0971, 0.9548, 0.917], ["O", 0.4379, 0.9278, 0.5397], ["Ga", 0.6208, 0.3745, 0.3232], ["Ga", 0.7614, 0.171, 0.4922], ["O", 0.8684, 0.7049, 0.3607], ["O", 0.2205, 0.223, 0.2679], ["Ga", 0.3338, 0.3304, 0.3034], ["O", 0.7055, 0.906, 0.94], ["O", 0.083, 0.0815, 0.3486], ["O", 0.798, 0.0271, 0.4196], ["Ga", 0.9676, 0.8176, 0.261], ["O", 0.8945, 0.3145, 0.7674], ["N", 0.3063, 0.279, 0.6953], ["Ga", 0.6941, 0.934, 0.5122], ["N", 0.271, 0.957, 0.7587], ["O", 0.4328, 0.01, 0.9291], ["Ga", 0.0419, 0.0972, 0.9601], ["Ga", 0.2552, 0.1032, 0.3696], ["O", 0.0099, 0.3174, 0.3434], ["Ga", 0.6876, 0.6966, 0.6235], ["Ga", 0.207, 0.2323, 0.8133], ["O", 0.2678, 0.1482, 0.9376], ["O", 0.6687, 0.418, 0.809], ["N", 0.7428, 0.3118, 0.4139], ["Ga", 0.7687, 0.5637, 0.8481], ["Ga", 0.0834, 0.7323, 0.4978], ["Ga", 0.7224, 0.0179, 0.2762], ["O", 0.2212, 0.7757, 0.5673], ["Ga", 0.5977, 0.4847, 0.6654], ["Ga", 0.7631, 0.4653, 0.4761], ["Ga", 0.9339, 0.165, 0.7086], ["O", 0.9059, 0.8281, 0.8056], ["Ga", 0.7432, 0.7667, 0.2936], ["O", 0.1561, 0.6648, 0.8192], ["O", 0.0359, 0.4868, 0.9956], ["Ga", 0.1229, 0.0, 0.7323], ["O", 0.7944, 0.5595, 0.0095], ["O", 0.1067, 0.1689, 0.0907], ["N", 0.9192, 0.5519, 0.7896], ["N", 0.4384, 0.1777, 0.1019], ["Ga", 0.5286, 0.7538, 0.1296], ["O", 0.6525, 0.5227, 0.3793], ["Ga", 0.7935, 0.9508, 0.0626], ["O", 0.5657, 0.4492, 0.0367], ["Ga", 0.1813, 0.4956, 0.4891], ["Ga", 0.3377, 0.7174, 0.0096], ["N", 0.9893, 0.7076, 0.6224], ["Ga", 0.2757, 0.9733, 0.9178], ["Ga", 0.9979, 0.694, 0.8163], ["O", 0.2187, 0.0026, 0.4891], ["O", 0.3838, 0.6942, 0.1637], ["Ga", 0.918, 0.852, 0.6445], ["O", 0.0346, 0.8507, 0.4052], ["N", 0.1472, 0.3918, 0.8338], ["O", 0.6197, 0.6902, 0.235], ["O", 0.31, 0.5732, 0.9702], ["N", 0.6326, 0.0851, 0.5645], ["O", 0.4169, 0.3233, 0.9299], ["N", 0.8169, 0.8848, 0.2104], ["O", 0.1046, 0.391, 0.5785], ["O", 0.8952, 0.2011, 0.2082], ["O", 0.5337, 0.9129, 0.1176], ["Ga", 0.9606, 0.5762, 0.3318], ["Ga", 0.504, 0.0769, 0.4586], ["N", 0.7917, 0.3035, 0.9822], ["Ga", 0.4112, 0.5409, 0.5379], ["Ga", 0.4572, 0.3455, 0.1012], ["Ga", 0.1765, 0.5213, 0.9264], ["O", 0.6549, 0.7958, 0.4274], ["O", 0.1206, 0.6081, 0.3985], ["O", 0.7825, 0.1275, 0.7576], ["Ga", 0.746, 0.8346, 0.8045], ["Ga", 0.9824, 0.3388, 0.4959], ["O", 0.0108, 0.672, 0.2009], ["O", 0.5606, 0.936, 0.765], ["O", 0.9051, 0.4832, 0.2158], ["O", 0.0737, 0.8973, 0.1673], ["O", 0.5843, 0.1844, 0.8354], ["Ga", 0.0562, 0.994, 0.4732], ["O", 0.4954, 0.4049, 0.5694], ["Ga", 0.4803, 0.0495, 0.1922], ["Ga", 0.8144, 0.1835, 0.0757], ["Ga", 0.4125, 0.9117, 0.7014], ["Ga", 0.9467, 0.5854, 0.0804], ["O", 0.7152, 0.3585, 0.1985], ["N", 0.3866, 0.1849, 0.4325], ["Ga", 0.5206, 0.4248, 0.886], ["N", 0.001, 0.9896, 0.6246], ["Ga", 0.373, 0.2827, 0.5565], ["O", 0.7099, 0.0752, 0.1259], ["Ga", 0.8586, 0.3408, 0.276], ["Ga", 0.2658, 0.2105, 0.099], ["Ga", 0.5161, 0.6814, 0.8247], ["Ga", 0.7231, 0.4247, 0.0587], ["N", 0.7535, 0.8473, 0.6337], ["N", 0.4136, 0.6231, 0.4048], ["O", 0.3197, 0.0178, 0.2435], ["O", 0.9947, 0.7173, 0.9806], ["O", 0.3031, 0.3666, 0.1399], ["Ga", 0.3195, 0.6741, 0.3007], ["N", 0.2719, 0.5488, 0.6196], ["Ga", 0.2333, 0.8988, 0.1933], ["O", 0.9075, 0.2113, 0.5558], ["Ga", 0.6299, 0.0778, 0.728], ["Ga", 0.4555, 0.1671, 0.9364], ["Ga", 0.3041, 0.8733, 0.4763]]}, "structure_after_r2scan": {"lattice_angstrom": [[11.657, -0.288, 0.106], [-0.288, 11.767, 0.057], [0.106, 0.057, 11.775]], "sites_fractional": [["N", 0.4905, 0.7477, 0.974], ["Ga", 0.5625, 0.6537, 0.3925], ["Ga", 0.7541, 0.2621, 0.8357], ["O", 0.2789, 0.8247, 0.3366], ["O", 0.5478, 0.6506, 0.5642], ["Ga", 0.0513, 0.1973, 0.2477], ["Ga", 0.2053, 0.4118, 0.6931], ["Ga", 0.542, 0.9051, 0.9548], ["N", 0.254, 0.8481, 0.0385], ["O", 0.4765, 0.3675, 0.2721], ["O", 0.9023, 0.0656, 0.0027], ["Ga", 0.9712, 0.4044, 0.8644], ["O", 0.402, 0.7505, 0.7439], ["O", 0.2786, 0.3897, 0.4372], ["O", 0.4878, 0.5281, 0.7802], ["N", 0.6744, 0.6843, 0.7976], ["N", 0.0727, 0.1419, 0.8], ["Ga", 0.0885, 0.8332, 0.0273], ["Ga", 0.2583, 0.6884, 0.7012], ["N", 0.9189, 0.4986, 0.4679], ["Ga", 0.9111, 0.5613, 0.6267], ["N", 0.5805, 0.0532, 0.3194], ["N", 0.7394, 0.5399, 0.6148], ["O", 0.0975, 0.9528, 0.9249], ["O", 0.4434, 0.9313, 0.5448], ["Ga", 0.6182, 0.3694, 0.3264], ["Ga", 0.7678, 0.1704, 0.4905], ["O", 0.8529, 0.7108, 0.3526], ["O", 0.2272, 0.228, 0.2656], ["Ga", 0.3181, 0.3591, 0.2914], ["O", 0.7061, 0.9028, 0.9404], ["O", 0.0837, 0.0874, 0.3501], ["O", 0.8048, 0.0308, 0.4155], ["Ga", 0.9643, 0.8204, 0.2649], ["O", 0.8939, 0.3106, 0.7577], ["N", 0.2757, 0.2746, 0.6765], ["Ga", 0.7001, 0.9323, 0.5109], ["N", 0.2728, 0.954, 0.7595], ["O", 0.4346, 0.0101, 0.9288], ["Ga", 0.0536, 0.098, 0.9594], ["Ga", 0.2649, 0.1107, 0.368], ["O", 0.0089, 0.3241, 0.3365], ["Ga", 0.6865, 0.6931, 0.6281], ["Ga", 0.2154, 0.2366, 0.821], ["O", 0.2561, 0.1384, 0.9455], ["O", 0.6668, 0.4111, 0.8124], ["N", 0.7424, 0.3128, 0.4139], ["Ga", 0.7648, 0.5631, 0.851], ["Ga", 0.0901, 0.7328, 0.4963], ["Ga", 0.7308, 0.0302, 0.2711], ["O", 0.2268, 0.7769, 0.5703], ["Ga", 0.6009, 0.47, 0.6743], ["Ga", 0.7577, 0.4686, 0.4748], ["Ga", 0.9409, 0.162, 0.7061], ["O", 0.9081, 0.8215, 0.8042], ["Ga", 0.7332, 0.7808, 0.2862], ["O", 0.1537, 0.6617, 0.821], ["O", 0.0329, 0.489, 0.0018], ["Ga", 0.1306, 0.0075, 0.7264], ["O", 0.7894, 0.5613, 0.0114], ["O", 0.1037, 0.1771, 0.0943], ["N", 0.9157, 0.5458, 0.7934], ["N", 0.4455, 0.1799, 0.0962], ["Ga", 0.5135, 0.7554, 0.137], ["O", 0.6512, 0.5206, 0.3756], ["Ga", 0.7953, 0.9551, 0.0583], ["O", 0.5684, 0.4327, 0.0292], ["Ga", 0.1919, 0.5055, 0.4903], ["Ga", 0.3302, 0.713, 0.0166], ["N", 0.9922, 0.7054, 0.621], ["Ga", 0.2733, 0.9698, 0.9189], ["Ga", 0.9966, 0.6905, 0.8206], ["O", 0.2192, 0.0072, 0.4872], ["O", 0.3656, 0.6909, 0.1739], ["Ga", 0.9232, 0.8482, 0.644], ["O", 0.0356, 0.8492, 0.4072], ["N", 0.1391, 0.3869, 0.8394], ["O", 0.6118, 0.6923, 0.2327], ["O", 0.3107, 0.5717, 0.9641], ["N", 0.642, 0.0814, 0.5663], ["O", 0.4067, 0.3012, 0.892], ["N", 0.8207, 0.8952, 0.2064], ["O", 0.0866, 0.4189, 0.5814], ["O", 0.8885, 0.1951, 0.2127], ["O", 0.5263, 0.9147, 0.121], ["Ga", 0.935, 0.5803, 0.3252], ["Ga", 0.5126, 0.0777, 0.4622], ["N", 0.817, 0.3139, 0.9759], ["Ga", 0.4192, 0.5471, 0.5476], ["Ga", 0.4714, 0.3379, 0.1174], ["Ga", 0.1729, 0.5191, 0.9236], ["O", 0.6467, 0.8106, 0.4164], ["O", 0.1507, 0.6202, 0.3939], ["O", 0.793, 0.1134, 0.7635], ["Ga", 0.7479, 0.833, 0.8053], ["Ga", 0.9805, 0.3483, 0.4885], ["O", 0.0064, 0.6706, 0.2057], ["O", 0.5638, 0.9321, 0.7693], ["O", 0.8847, 0.4808, 0.2116], ["O", 0.0802, 0.8949, 0.1748], ["O", 0.6019, 0.179, 0.8384], ["Ga", 0.0566, 0.9957, 0.4715], ["O", 0.4947, 0.4063, 0.5734], ["Ga", 0.4863, 0.0549, 0.1929], ["Ga", 0.8255, 0.1868, 0.0692], ["Ga", 0.4155, 0.9094, 0.7049], ["Ga", 0.9434, 0.5873, 0.0803], ["O", 0.7016, 0.3402, 0.1929], ["N", 0.3978, 0.1797, 0.4401], ["Ga", 0.5112, 0.4155, 0.8844], ["N", 0.0043, 0.9916, 0.6238], ["Ga", 0.3678, 0.2813, 0.552], ["O", 0.7103, 0.0784, 0.1149], ["Ga", 0.8511, 0.3348, 0.2758], ["Ga", 0.2688, 0.2078, 0.0988], ["Ga", 0.5122, 0.6777, 0.8329], ["Ga", 0.7293, 0.4193, 0.0596], ["N", 0.7574, 0.8442, 0.6317], ["N", 0.4101, 0.5977, 0.3969], ["O", 0.3215, 0.0276, 0.2378], ["O", 0.99, 0.7179, 0.9844], ["O", 0.3133, 0.3702, 0.1272], ["Ga", 0.3044, 0.6721, 0.3205], ["N", 0.2758, 0.548, 0.6253], ["Ga", 0.2422, 0.8965, 0.1968], ["O", 0.9126, 0.2149, 0.5524], ["Ga", 0.6416, 0.0703, 0.7283], ["Ga", 0.4669, 0.1647, 0.9349], ["Ga", 0.3072, 0.8846, 0.4815]]}, "run_times": ["r²SCAN and HSE06 on the channel's crystal in our DFT code (8 atoms): 8 s on 16 vCPUs (Intel Xeon).", "melt, quench and vibrations of the glass with PET-MAD, 6 runs (129 atoms): 2,944 to 3,300 s each on 4 vCPUs (AMD EPYC).", "r²SCAN relaxation of the glass in our DFT code, 6 runs (129 atoms): 248 to 1,184 s each on 16 vCPUs (Intel Xeon).", "levels of the glass in our DFT code, once with HSE06 and twice with dielectric-dependent PBE0, 6 runs (129 atoms): 490 to 1,210 s each on 16 vCPUs (AMD EPYC, Intel Xeon).", "melt and quench of the insulator on the channel with PET-MAD, 10 runs (303 atoms): 1,044 to 2,147 s each on 16 vCPUs (AMD EPYC).", "r²SCAN relaxation of the stack in our DFT code, 10 runs (399 atoms): 216 to 595 s each on 16 vCPUs (Intel Xeon)."]}